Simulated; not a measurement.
{"formula": "C15H16O4S", "space_group": "P-1", "property": "band gap under pressure", "method": {"name": "r²SCAN+rVV10, from cells of slightly less and more volume with the shape and atoms relaxed, at 0 K", "program": "dft", "known_error": "In our tests of r²SCAN on nine mostly stiff crystals without moments, the gap's dE/d ln V was on average 1.0 eV from the measured one and its dE/dP 7 meV per GPa, though a soft crystal's error per GPa can be many times that."}, "notes": ["Its molecules, chains or layers are only weakly bound to one another, so the modulus, and any slope per GPa, is rough.", "The remaining notes are on the crystal's structure and ground state.", "In a crystal of molecules, the gap in r²SCAN+rVV10 was typically 35 to 45% narrower than by G₀W₀ in our tests."], "caution": "Some of these results are doubtful; see the notes after them.", "values": {"gap_slope_with_pressure_meV_per_GPa": -68.2, "gap_slope_with_log_volume_eV": 0.74, "least_direct_gap_slope_with_log_volume_eV": 0.65, "hydrostatic_bulk_modulus_GPa": 10.9}, "structure": {"cell": {"a": 7.684, "b": 8.634, "c": 10.664, "alpha": 94.23, "beta": 96.93, "gamma": 108.01}, "sites": [["C", "2i", 0.0221, 0.2777, 0.0789], ["C", "2i", 0.0553, 0.5964, 0.7343], ["C", "2i", 0.0601, 0.3341, 0.2086], ["C", "2i", 0.1365, 0.7091, 0.9928], ["C", "2i", 0.1334, -0.0132, 0.3534], ["C", "2i", 0.1513, 0.2089, 0.017], ["C", "2i", 0.2105, 0.5823, 0.8087], ["C", "2i", 0.231, 0.8988, 0.4383], ["C", "2i", 0.2534, 0.6394, 0.9379], ["C", "2i", 0.2585, 0.7549, 0.3904], ["C", "2i", 0.2964, 0.961, 0.5655], ["C", "2i", 0.3464, 0.6715, 0.4688], ["C", "2i", 0.3866, 0.8796, 0.6451], ["C", "2i", 0.408, 0.7334, 0.595], ["C", "2i", 0.403, 0.0607, 0.826], ["H", "2i", 0.0248, 0.5523, 0.6338], ["H", "2i", -0.0012, 0.9028, 0.3077], ["H", "2i", 0.0767, 0.1177, -0.0636], ["H", "2i", 0.111, 0.0901, 0.4064], ["H", "2i", 0.1681, 0.7536, 0.0935], ["H", "2i", 0.2554, 0.3066, 0.9814], ["H", "2i", 0.1824, 0.3241, 0.2651], ["H", "2i", 0.2084, 0.7055, 0.2916], ["H", "2i", 0.214, 0.0331, 0.2784], ["H", "2i", 0.2264, 0.1535, 0.084], ["H", "2i", 0.2524, 0.0292, 0.8111], ["H", "2i", 0.279, 0.0751, 0.6012], ["H", "2i", 0.3654, 0.5576, 0.434], ["H", "2i", 0.3743, 0.627, 0.9942], ["H", "2i", 0.4648, 0.1755, 0.7877], ["H", "2i", 0.4535, 0.0735, 0.9273], ["O", "2i", 0.2527, 0.3773, 0.6329], ["O", "2i", 0.4554, 0.9304, 0.7693], ["O", "2i", 0.4842, 0.4598, 0.83], ["O", "2i", 0.4941, 0.6511, 0.678], ["S", "2i", 0.3586, 0.4985, 0.7363]], "relaxed_in": "r²SCAN+rVV10", "starting_structure": "a measured one from the Crystallography Open Database"}, "ground_state": {"method": "r²SCAN+rVV10", "program": "dft", "energy_above_hull_meV_per_atom": 205, "band_gap_eV": 3.25, "magnetic_order": "none"}, "notes_on_the_results": {"notes": ["With 2% less and more volume (steps of 0.02 in ln V), and the shape and atoms relaxed, the pressure changes by +0.24 and −0.20 GPa, which is a bulk modulus of 10.9 GPa. Each 1% of volume changes a by 0.29%, b by 0.09% and c by 0.42%, and the angles too.", "The r²SCAN+rVV10 gap changes by −16 meV when squeezed and by +14 meV when stretched, so dE/d ln V is 0.74 eV and dE/dP is −68.2 meV per GPa.", "The least direct gap changes by −13 meV when squeezed and by +13 meV when stretched, so its dE/d ln V is 0.65 eV and its dE/dP is −59.2 meV per GPa.", "A slope of under 1 eV in the volume is within the method's error, so even its sign is unsure.", "The remaining notes are on the crystal's structure and ground state.", "Its volume ends 9% smaller than in the measured structure from which it began. The calculation leaves out thermal and zero-point expansion."]}, "run_times": {"this_property": ["r²SCAN+rVV10 relaxation in a fixed cell, 11 runs (72 atoms, 60 k-points): from 79 s (7 steps) to 6.9 min (11 steps) on 16 vCPUs (Intel Xeon), summing to 29 min.", "r²SCAN+rVV10 single point with band energies, 3 runs (72 atoms, 18 k-points): from 36 s to 37 s (both of those: bands at 67 k-points) on 16 vCPUs (Intel Xeon), summing to 1.8 min.", "Together these used 8.2 vCPU-hours."]}}